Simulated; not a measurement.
{"formula": "RbNaMnI4", "space_group": "P2_1/m", "property": "relaxed structure and formation energy", "method": {"name": "r²SCAN+U+rVV10 (U = 1.7 eV on Mn)", "program": "our DFT code", "known_error": "On oxides and halides with a U in our tests, it missed measured formation enthalpies by 0.03 eV per atom and volumes by 2% on average. Its competing phases and elements may have used any of our builds. Put on one zero, their energies agreed within 0.13 meV per atom in nine of ten, but about one magnetic run in fifty ended in another state."}, "notes": ["A learned potential took the relaxation's first steps, and DFT finished it. No distortion of lower symmetry was looked for, except any that an order of spins or orbitals brings, so the crystal may be unstable against one.", "The values with spin–orbit coupling rest on a further run, with no atom moved and the spins started along c. All the others leave it out. In our tests on six compounds, our DFT code and VASP differed by 0.01 eV per atom on average in the coupling's effect on the formation energy.", "The hull is built from a list of measured and predicted phases of these elements, in the same method. Most of those were relaxed by a learned potential and then loosely by DFT, which in a few left the potential's cell as it was.", "The energies of the metals with a U, and of O₂, F₂ and Cl₂, each have a shift that is fitted to measured formation enthalpies.", "A label such as I1 counts that element's sites, in the structure's order.", "The formation energy is relative to bcc Rb, bcc Na, Mn's fitted energy and solid I₂.", "Our list of phases has no other structure of this formula, so none was compared.", "Its gap is called direct or indirect in the zone of the magnetic cell, which is twice as large as the crystal's primitive cell and folds its bands.", "In our tests on five chlorides and bromides, the gap in r²SCAN with a U was up to 1.5 eV too narrow.", "With spin–orbit coupling a gap in r²SCAN+U+rVV10 is usually too narrow, so it needn't be nearer the real one than the gap without.", "r²SCAN+U+rVV10 can choose the wrong magnetic order, or give one to a crystal that really has none."], "caution": "Some of these results are doubtful; see the notes after them.", "values": {"formation_energy_eV_per_atom": -1.242, "energy_above_hull_meV_per_atom": 34, "band_gap_eV": 3.56, "gap_is_direct": true, "least_direct_gap_eV": 3.56, "density_g_per_cm3": 3.98, "volume_Å3_per_atom": 39.97, "magnetic_order": "antiferromagnetic", "kind_of_order_is_decided_in_this_method": true, "net_moment_μB_per_formula_unit": 0.0, "formation_energy_with_spin_orbit_eV_per_atom": -1.226, "band_gap_with_spin_orbit_eV": 3.39, "dimensions_of_bonding": 3, "is_polar": false, "nearest_neighbours_Å": {"Mn–I": 2.68, "Na–I": 3.14, "Rb–I": 3.54}, "neighbours": {"Rb": "8 I (6 at 3.54 to 3.75 and 2 at 4.27 Å) and 1 Mn at 4.15 Å [1 more I at 4.53 Å]", "Na": "6 I (1 at 3.14, 2 at 3.27 and 3 at 3.44 Å) [NaI₆ trigonal prism]", "Mn": "4 I (1 at 2.68, 1 at 2.70 and 2 at 2.72 Å) [MnI₄ tetrahedron, angles 99 to 112°]", "I1": "1 Mn at 2.68 Å, 1 Na at 3.14 Å and 1 Rb at 3.54 Å", "I2": "1 Mn at 2.70 Å, 1 Na at 3.44 Å and 3 Rb (1 at 3.66 and 2 at 4.27 Å)", "I3": "1 Mn at 2.72 Å, 2 Na at 3.27 and 3.44 Å and 2 Rb at 3.71 and 3.75 Å"}, "shortest_distances_of_other_pairs_Å": {"Na–Mn": 3.89}, "lowest_mixture_of_other_formulas": [{"formula": "Rb2MnI4", "space_group": "P2_1", "share_of_atoms": 0.5, "formation_energy_eV_per_atom": -1.347, "structure_is_by_analogy": true}, {"formula": "NaI", "space_group": "Fm-3m", "share_of_atoms": 0.286, "formation_energy_eV_per_atom": -1.472, "structure_is_from": "the Materials Project"}, {"formula": "MnI2", "space_group": "P-3m1", "share_of_atoms": 0.214, "formation_energy_eV_per_atom": -0.848, "structure_is_from": "the Materials Project"}], "energy_above_that_mixture_meV_per_atom": 34}, "structure": {"cell": {"a": 7.52, "b": 8.08, "c": 9.642, "beta": 107.21}, "sites": [["Rb", "2e", 0.2195, 0.25, 0.0524], ["Na", "2e", 0.2281, 0.25, 0.5608], ["Mn", "2e", 0.774, 0.25, 0.6758], ["I", "2e", 0.5403, 0.25, 0.4054], ["I", "2e", 0.5907, 0.25, 0.8778], ["I", "4f", 0.0194, 0.5064, 0.7238]], "relaxed_in": "r²SCAN+U+rVV10 (U = 1.7 eV on Mn)", "before_relaxation": {"source": "a calculated one from the Alexandria database", "space_group": "P2_1/m", "cell": {"a": 7.722, "b": 8.331, "c": 9.877, "beta": 107.21}, "sites": [["Rb", "2e", 0.2309, 0.25, 0.0566], ["Na", "2e", 0.229, 0.25, 0.5626], ["Mn", "2e", 0.7738, 0.25, 0.6778], ["I", "2e", 0.5448, 0.25, 0.4161], ["I", "2e", 0.584, 0.25, 0.8663], ["I", "4f", 0.0077, 0.5005, 0.7232]]}}, "notes_on_the_results": {"notes": ["Through its 6 I, Na shares edges with 2 Na and 2 Mn, and corners with 2 Mn. Through its 4 I, Mn shares edges with 2 Na, and corners with 2 Na. That count leaves out Rb.", "Occupations of the d shells' natural orbitals, out of 1 for each spin, with U = 1.7 eV on Mn: Mn, majority 1.00 × 5 and minority 0.09, 0.08, 0.07, 0.04 × 2.", "Its band edges weren't searched for again with spin–orbit coupling, so its gap with that may be too wide."]}, "run_times": {"relaxation_and_ground_state": ["The learned potential PET-OMat, first guess at the structure, which DFT may not use (14 atoms): 7 s on 4 vCPUs (AMD EPYC).", "Our DFT code, r²SCAN+U+rVV10 single point, 8 runs (spin-polarised): from 11 s to 16 s (both of those: 28 atoms, 9 k-points, light settings) on 16 vCPUs (Intel Xeon), summing to 1.8 min.", "Our DFT code, r²SCAN+U+rVV10 single point, 6 runs (14 atoms, spin-polarised, light settings): from 18 s to 27 s (both of those: 18 k-points) on 4 vCPUs (Intel Xeon), summing to 2.0 min.", "Our DFT code, r²SCAN+U+rVV10 relaxation, 3 runs (spin-polarised): from 32 s (14 atoms, 3×3×3 k-mesh, 7 steps) to 70 s (28 atoms, 36 k-points, 2 steps) on 16 vCPUs (Intel Xeon), summing to 2.5 min.", "Our DFT code, r²SCAN+U+rVV10 single point with band energies, 4 runs (28 atoms, spin-polarised): from 39 s (36 k-points, bands at 11 k-points) to 2.3 min (36 k-points, bands at 34 k-points) on 16 vCPUs (Intel Xeon), summing to 4.8 min.", "Our DFT code, r²SCAN+U+rVV10+SOC single point with band energies (28 atoms, 9 k-points, bands at 14 k-points): 2.1 min on 16 vCPUs (Intel Xeon).", "Together these used 3.1 vCPU-hours."]}}